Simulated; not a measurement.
{"formula": "C15H13Br2MnN3", "space_group": "P-1", "property": "altermagnetism and spin splitting", "method": {"name": "r²SCAN+rVV10", "program": "dft", "known_error": "Its classing of a given order agreed with a second analysis for all 137 antiferromagnets in our tests, so it is as sure as the calculated order and structure."}, "notes": ["The remaining notes are on the crystal's structure and ground state.", "Without a U, the gap in r²SCAN+rVV10 of a compound with moments on an open d shell can be several times too narrow.", "r²SCAN+rVV10 can choose the wrong magnetic order, or give one to a crystal that really has none."], "values": {"is_altermagnet": false, "largest_spin_moment_within_a_sphere_μB": 4.22}, "structure": {"cell": {"a": 8.802, "b": 9.824, "c": 9.744, "alpha": 103.35, "beta": 109.67, "gamma": 97.33}, "sites": [["N", "2i", 0.0209, 0.0049, 0.2181], ["N", "2i", 0.0211, 0.2905, 0.2805], ["N", "2i", 0.329, 0.2579, 0.4554], ["H", "2i", 0.0131, 0.0992, 0.7853], ["H", "2i", 0.0179, 0.6194, 0.6814], ["H", "2i", 0.0364, 0.406, 0.0605], ["H", "2i", 0.124, 0.0148, 0.1921], ["H", "2i", 0.2456, 0.1637, 0.0258], ["H", "2i", 0.2441, 0.6467, 0.905], ["H", "2i", 0.259, 0.7075, 0.3876], ["H", "2i", 0.2865, 0.4918, 0.0155], ["H", "2i", 0.267, 0.5931, 0.5923], ["H", "2i", 0.4782, 0.0796, 0.1862], ["H", "2i", 0.436, 0.5193, 0.8122], ["H", "2i", 0.48, 0.822, 0.1254], ["H", "2i", 0.4752, 0.1947, 0.6307], ["Mn", "2i", 0.0874, 0.1617, 0.4597], ["C", "2i", 0.1107, 0.9525, 0.8838], ["C", "2i", 0.1121, 0.8066, 0.8508], ["C", "2i", 0.1564, 0.3979, 0.1342], ["C", "2i", 0.1666, 0.3374, 0.2502], ["C", "2i", 0.2434, 0.0501, 0.0045], ["C", "2i", 0.2444, 0.76, 0.9375], ["C", "2i", 0.2992, 0.4477, 0.1096], ["C", "2i", 0.3218, 0.3227, 0.3447], ["C", "2i", 0.3741, 0.003, 0.0934], ["C", "2i", 0.375, 0.8577, 0.0596], ["C", "2i", 0.3751, 0.6977, 0.4659], ["C", "2i", 0.3796, 0.6353, 0.5788], ["C", "2i", 0.4521, 0.4385, 0.2022], ["C", "2i", 0.4668, 0.3759, 0.3213], ["C", "2i", 0.4756, 0.2488, 0.5455], ["Br", "2i", 0.0894, 0.3675, 0.6839], ["Br", "2i", 0.2197, 0.9787, 0.5897]], "relaxed_in": "r²SCAN+rVV10", "starting_structure": "a measured one from the Crystallography Open Database"}, "ground_state": {"method": "r²SCAN+rVV10", "program": "dft", "energy_above_hull_meV_per_atom": 176, "magnetic_order": "antiferromagnetic"}, "notes_on_the_results": {"notes": ["In the calculated order, spins are opposed in all of the Mn–Mn pairs at 3.71 Å. The real crystal's pattern can be another.", "It isn't an altermagnet, since an inversion takes one spin's atoms to the other's, which makes the two spins' bands the same at every k-point. None of the orders that were searched is one."]}}